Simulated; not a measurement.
{"material": "amorphous SiO₂/largely crystalline HfO₂ with an oxide layer of 75% Tb and 25% Sc", "family": "dipole layers between amorphous silica and largely crystalline hafnia", "design": {"dopant": "Sc", "codopant": "Tb", "share": 75}, "added_cations_1e14_per_cm2": {"Sc": 1.81, "Tb": 5.44}, "method": "Learned potentials made this structure. NEP89 quenched the two films, and PET-MAD relaxed them, and then, with every mass set to 25 u, melted the middle of the stack at 5000 K, held it at 3200 K for 4.5 ps, cooled it to 1400 K in 9 ps and then to 100 K, and relaxed it. r²SCAN in our DFT code at 500 eV (PAW, Γ point, dipole correction) then relaxed it for up to 12 steps, towards 0.12 eV/Å. Atoms tagged 0 stayed where the potentials put them, and those tagged 2 moved as one body. The undoped stacks' and crystalline oxides' values were calculated beforehand in our DFT code, with the same PAW files. A threshold shift is the vacuum step of a blank, which is the same stack with a layer of HfO₂, less this stack's. The learned potential is poor for open 4f shells, so it melted Y in place of Tb, and only the DFT relaxation tells the two apart. There Tb is trivalent, with its 4f electrons held in the core, so their levels are left out of the gap.", "check_against_measurements": "This method missed its check: for six elements, differences between mean shifts were 0.32 V off, where 0.25 was allowed and predicting no change gives 0.44. That supports a large change's direction, and not its size. The other quantities are unchecked. Measured with Sc alone, in other stacks: −0.05 V for a whole film of its oxide, with fixed charge taken out (Adachi et al., ECS Transactions 11(4), 157, 2007). No measured shift was compared for Tb.", "limits": "There is no silicon channel, gate metal or fixed charge, and the layer was put at the interface by hand. The potentials have no explicit long-range electrostatics. PET-MAD's energies favour large dipoles more than r²SCAN's do, so it probably exaggerates differences between layers. The slab's free faces can set its gap. The melt's height is fixed by an assumed volume for each oxide, which the added thickness mostly repeats.", "note": "This is one small glass. Its step scatters from glass to glass by 0.6 to 1.2 V, depending on the layer, so only the mean of many is a prediction. A state's shares are as our DFT code divides it among the atoms, and another division would give other shares.", "caution": "Some of these results are doubtful; see the notes after them.", "zero_of_the_shifts": "The blank only adds HfO₂ to HfO₂, which should shift nothing, yet its vacuum step lies 0.26 ± 0.05 V from that of the stack with no layer, for an unknown cause. So the zero of these shifts is unsure by about that much, and those from the blank were mostly more negative than the measured ones. This layer's mean shift is negative from the blank and positive from the stack with no layer, so the calculation doesn't show which way it moves a threshold.", "threshold_shift_of_all_cells_V": {"mean": -0.254, "standard_error": 0.078, "cells": 127, "mean_from_the_stack_with_no_layer": 0.014}, "r2SCAN": {"vacuum_step_hafnia_less_silica_eV": -2.135, "slab_gap_eV": 3.717, "highest_filled_state_shares": {"Si": 0.03, "O": 0.95, "Hf": 0.0, "Sc": 0.0, "Tb": 0.02}, "lowest_empty_state_shares": {"Si": 0.0, "O": 0.38, "Hf": 0.61, "Sc": 0.0, "Tb": 0.0}, "threshold_shift_V": 0.442, "largest_force_left_eV_per_angstrom": 0.07, "dopants": {"Sc": {"effective_coordination_number": 4.9, "oxygen_bond_angstrom": 2.091, "share_of_its_oxygens_on_Si": 0.27, "share_of_its_oxygens_on_Hf": 0.73}, "Tb": {"effective_coordination_number": 5.41, "oxygen_bond_angstrom": 2.283, "share_of_its_oxygens_on_Si": 0.73, "share_of_its_oxygens_on_Hf": 0.38}}, "Si_O_Si_bridges": 38, "oxygens_on_one_Si": 20, "O_O_bonds": 0}, "structure_from_the_learned_potentials": {"cell_angstrom": [10.5, 10.5, 29.0], "elements": "Si O O O O O Si O O O O O Si Si O Si O O O Si O O O Si O Si Si Si O O Si Si O Si Si Si O O O Si Si O Si O O Si O O O O O Si O Si O O O O Si O Si O Si O O O O O O O O O O O O O O O Hf Hf O O O O O Hf Hf Hf Hf O O O O O O O Hf O Hf Hf O Hf O Hf Hf O O O O O Hf O O O O O O Hf O O O Hf O O Hf Hf O Hf O O Hf O Hf Hf O Hf O O O O O O Hf Hf O Sc O O Tb Sc Tb O O O O O Tb Tb O O O Tb Tb O", "tags": "11011111001111111000010010000111011000100000100000101010101000101110011111122212122121211121221121222221222111211212211212111112221221221112221111111111111111111111", "positions_angstrom": [[9.922, 1.597, 11.68], [1.178, 4.412, 12.775], [5.498, 1.942, 7.691], [5.16, 8.382, 11.973], [8.879, 2.758, 12.328], [3.852, 7.367, 9.972], [2.512, 6.696, 9.366], [9.416, 8.451, 15.184], [8.62, 5.064, 6.591], [3.021, 6.167, 7.897], [4.687, 2.985, 11.705], [8.829, 5.349, 11.532], [5.335, 7.76, 10.503], [8.384, 4.327, 12.672], [0.722, 6.989, 12.656], [4.895, 6.967, 16.53], [6.345, 6.475, 10.874], [2.45, 4.68, 5.688], [6.457, 4.384, 7.92], [3.416, 8.642, 6.152], [3.221, 0.674, 7.331], [8.261, 6.013, 9.108], [1.993, 8.897, 6.948], [6.089, 3.212, 6.869], [8.578, 7.88, 11.227], [8.752, 9.887, 7.213], [2.376, 6.126, 6.382], [6.188, 8.374, 7.703], [5.011, 3.895, 5.865], [3.83, 1.483, 9.782], [1.722, 5.817, 12.135], [5.544, 3.376, 13.019], [9.232, 0.253, 5.914], [8.038, 6.499, 10.65], [1.152, 2.981, 13.542], [0.744, 7.982, 7.475], [3.233, 3.182, 7.684], [9.786, 8.64, 7.386], [1.197, 7.618, 9.016], [7.53, 5.58, 7.707], [8.826, 3.444, 6.492], [0.48, 1.343, 7.531], [0.002, 1.269, 5.972], [3.533, 9.895, 5.122], [1.98, 5.68, 10.534], [3.462, 3.5, 6.084], [7.404, 2.807, 6.021], [4.726, 8.61, 7.085], [8.807, 0.345, 8.532], [3.287, 2.171, 5.178], [4.731, 9.957, 15.007], [3.953, 1.818, 8.233], [6.116, 0.752, 11.116], [2.821, 0.724, 5.725], [0.865, 1.816, 12.445], [9.991, 2.781, 5.565], [6.744, 4.415, 12.559], [9.069, 2.975, 8.034], [4.898, 0.209, 16.458], [6.768, 6.92, 7.285], [9.789, 1.638, 8.592], [0.836, 6.633, 6.544], [4.674, 1.423, 11.181], [7.237, 9.408, 7.039], [6.202, 2.072, 13.707], [10.207, 1.888, 10.119], [3.98, 3.852, 18.094], [3.229, 7.18, 5.471], [1.272, 0.677, 5.211], [1.793, 4.421, 16.632], [5.984, 8.088, 16.778], [6.085, 8.56, 9.31], [1.161, 10.028, 18.973], [1.075, 4.173, 19.449], [9.054, 1.93, 20.148], [10.093, 5.371, 23.829], [2.036, 5.377, 23.868], [7.604, 3.629, 22.06], [2.346, 8.703, 18.173], [0.888, 0.122, 23.449], [9.032, 0.465, 17.94], [10.13, 3.621, 21.872], [2.037, 8.871, 23.868], [6.489, 0.326, 16.867], [4.838, 5.383, 23.81], [10.298, 7.478, 16.71], [3.468, 8.876, 22.334], [9.739, 3.867, 19.69], [2.037, 7.514, 14.389], [3.857, 7.001, 17.87], [4.839, 1.882, 23.812], [1.145, 7.069, 18.336], [10.13, 7.123, 21.872], [4.879, 7.128, 21.852], [1.675, 8.605, 16.301], [6.454, 6.234, 18.838], [8.721, 5.379, 22.356], [3.935, 0.555, 12.37], [8.721, 1.879, 22.356], [0.888, 7.124, 23.451], [7.606, 7.131, 22.061], [6.129, 0.131, 23.444], [4.838, 8.88, 23.808], [4.867, 7.092, 19.739], [0.89, 3.623, 23.451], [2.35, 0.123, 22.05], [4.878, 3.626, 21.855], [4.131, 10.021, 17.813], [4.034, 1.536, 16.176], [3.884, 5.337, 20.182], [6.131, 3.63, 23.443], [9.048, 5.779, 16.856], [7.81, 0.006, 14.474], [7.278, 5.381, 23.873], [3.807, 1.71, 20.194], [2.353, 3.626, 22.053], [10.093, 8.879, 23.828], [7.526, 8.981, 15.748], [7.14, 2.996, 16.369], [2.04, 1.872, 23.868], [6.228, 8.686, 19.81], [6.131, 7.131, 23.44], [6.19, 1.387, 19.389], [0.664, 6.324, 15.29], [9.93, 0.085, 19.65], [7.308, 4.801, 17.31], [3.574, 8.741, 20.072], [3.47, 1.876, 22.336], [7.281, 1.882, 23.878], [7.602, 0.132, 22.062], [4.935, 3.334, 19.689], [7.278, 8.882, 23.874], [3.469, 5.378, 22.336], [4.931, 10.435, 19.742], [2.35, 7.126, 22.049], [8.72, 8.882, 22.354], [8.934, 8.996, 20.272], [9.184, 3.411, 17.796], [8.803, 5.614, 20.1], [4.877, 0.129, 21.855], [10.098, 1.873, 23.824], [10.129, 0.119, 21.869], [7.972, 7.465, 19.412], [7.618, 1.827, 18.026], [8.592, 8.172, 17.693], [10.4, 4.479, 15.895], [5.612, 5.495, 16.368], [4.758, 4.375, 14.01], [8.211, 2.11, 14.594], [2.331, 5.164, 18.414], [9.763, 8.696, 12.865], [6.808, 8.008, 14.159], [9.39, 0.168, 12.088], [8.696, 4.493, 14.24], [3.973, 7.118, 15.194], [6.823, 3.686, 18.922], [6.088, 10.172, 12.999], [2.867, 0.451, 14.159], [1.527, 9.274, 13.693], [0.028, 2.794, 14.731], [3.067, 6.348, 12.928], [5.393, 6.513, 13.337], [3.759, 3.642, 15.867], [2.552, 2.631, 14.234]]}, "structure_after_r2SCAN": {"cell_angstrom": [10.5, 10.5, 29.0], "elements": "Si O O O O O Si O O O O O Si Si O Si O O O Si O O O Si O Si Si Si O O Si Si O Si Si Si O O O Si Si O Si O O Si O O O O O Si O Si O O O O Si O Si O Si O O O O O O O O O O O O O O O Hf Hf O O O O O Hf Hf Hf Hf O O O O O O O Hf O Hf Hf O Hf O Hf Hf O O O O O Hf O O O O O O Hf O O O Hf O O Hf Hf O Hf O O Hf O Hf Hf O Hf O O O O O O Hf Hf O Sc O O Tb Sc Tb O O O O O Tb Tb O O O Tb Tb O", "tags": "11011111001111111000010010000111011000100000100000101010101000101110011111122212122121211121221121222221222111211212211212111112221221221112221111111111111111111111", "positions_angstrom": [[10.057, 1.619, 11.64], [1.248, 4.341, 12.718], [5.498, 1.942, 7.691], [5.186, 8.291, 11.959], [9.088, 2.84, 12.252], [3.846, 7.315, 9.988], [2.504, 6.675, 9.351], [9.592, 8.305, 15.073], [8.62, 5.064, 6.591], [3.021, 6.167, 7.897], [4.976, 2.922, 11.516], [8.938, 5.447, 11.541], [5.339, 7.691, 10.479], [8.578, 4.376, 12.668], [0.799, 6.924, 12.595], [5.039, 6.812, 16.376], [6.386, 6.421, 10.845], [2.45, 4.68, 5.688], [6.457, 4.384, 7.92], [3.416, 8.642, 6.152], [3.221, 0.674, 7.331], [8.296, 6.009, 9.097], [1.993, 8.897, 6.948], [6.089, 3.212, 6.869], [8.558, 7.944, 11.183], [8.752, 9.887, 7.213], [2.376, 6.126, 6.382], [6.188, 8.374, 7.703], [5.011, 3.895, 5.865], [3.84, 1.435, 9.766], [1.778, 5.742, 12.062], [5.762, 3.273, 12.877], [9.232, 0.253, 5.914], [8.081, 6.525, 10.626], [1.315, 2.893, 13.432], [0.744, 7.982, 7.475], [3.233, 3.182, 7.684], [9.786, 8.64, 7.386], [1.203, 7.621, 9.02], [7.53, 5.58, 7.707], [8.826, 3.444, 6.492], [0.48, 1.343, 7.531], [0.002, 1.269, 5.972], [3.533, 9.895, 5.122], [1.971, 5.6, 10.459], [3.462, 3.5, 6.084], [7.404, 2.807, 6.021], [4.726, 8.61, 7.085], [8.807, 0.345, 8.532], [3.287, 2.171, 5.178], [4.879, 9.788, 14.844], [3.953, 1.818, 8.233], [6.222, 0.601, 10.917], [2.821, 0.724, 5.725], [1.049, 1.759, 12.303], [9.991, 2.781, 5.565], [6.941, 4.382, 12.548], [9.069, 2.975, 8.034], [5.039, 0.033, 16.291], [6.768, 6.92, 7.285], [9.789, 1.638, 8.592], [0.836, 6.633, 6.544], [4.828, 1.349, 11.057], [7.237, 9.408, 7.039], [6.433, 1.951, 13.512], [10.29, 1.86, 10.083], [4.175, 3.676, 17.943], [3.229, 7.18, 5.471], [1.272, 0.677, 5.211], [1.983, 4.277, 16.482], [6.097, 7.951, 16.673], [6.081, 8.52, 9.311], [1.341, 9.887, 18.811], [1.251, 3.99, 19.262], [9.239, 1.744, 19.955], [10.307, 5.183, 23.632], [2.25, 5.189, 23.671], [7.818, 3.44, 21.863], [2.517, 8.549, 18.04], [1.102, -0.067, 23.252], [9.202, 0.278, 17.728], [10.344, 3.432, 21.674], [2.251, 8.682, 23.671], [6.622, 0.166, 16.712], [5.052, 5.195, 23.613], [10.47, 7.336, 16.598], [3.682, 8.687, 22.136], [9.922, 3.676, 19.49], [2.147, 7.421, 14.277], [4.011, 6.802, 17.716], [5.053, 1.694, 23.614], [1.324, 6.922, 18.211], [10.344, 6.934, 21.675], [5.093, 6.939, 21.654], [1.828, 8.483, 16.176], [6.641, 6.046, 18.66], [8.935, 5.19, 22.159], [4.13, 0.535, 12.298], [8.934, 1.69, 22.158], [1.102, 6.935, 23.253], [7.82, 6.942, 21.863], [6.343, -0.057, 23.246], [5.052, 8.692, 23.61], [5.064, 6.912, 19.546], [1.104, 3.434, 23.253], [2.564, -0.065, 21.853], [5.092, 3.438, 21.658], [4.289, 9.85, 17.647], [4.168, 1.36, 16.016], [4.087, 5.156, 20.008], [6.344, 3.441, 23.246], [9.238, 5.635, 16.799], [7.942, -0.212, 14.365], [7.492, 5.192, 23.676], [4.011, 1.525, 20.004], [2.566, 3.438, 21.856], [10.307, 8.691, 23.63], [7.676, 8.784, 15.64], [7.346, 2.814, 16.152], [2.254, 1.684, 23.671], [6.426, 8.497, 19.65], [6.344, 6.942, 23.243], [6.389, 1.218, 19.218], [0.833, 6.187, 15.202], [10.093, -0.089, 19.445], [7.487, 4.626, 17.092], [3.77, 8.566, 19.895], [3.683, 1.687, 22.139], [7.494, 1.694, 23.681], [7.816, -0.056, 21.864], [5.142, 3.148, 19.51], [7.492, 8.694, 23.677], [3.682, 5.19, 22.138], [5.139, 10.257, 19.55], [2.564, 6.937, 21.851], [8.934, 8.693, 22.157], [9.137, 8.806, 20.077], [9.38, 3.226, 17.593], [8.99, 5.412, 19.931], [5.091, -0.06, 21.657], [10.312, 1.684, 23.627], [10.342, -0.069, 21.672], [8.159, 7.267, 19.246], [7.791, 1.649, 17.813], [8.735, 8.024, 17.54], [10.559, 4.331, 15.788], [5.784, 5.357, 16.181], [4.893, 4.207, 13.852], [8.444, 1.882, 14.378], [2.523, 5.0, 18.254], [9.845, 8.684, 12.832], [6.988, 7.772, 14.087], [9.426, 0.284, 12.216], [8.92, 4.491, 14.228], [4.093, 6.976, 15.068], [7.012, 3.505, 18.691], [6.246, 10.053, 12.831], [3.005, 0.343, 14.053], [1.628, 9.192, 13.585], [0.195, 2.65, 14.606], [3.148, 6.23, 12.822], [5.506, 6.369, 13.233], [3.941, 3.495, 15.722], [2.714, 2.538, 14.1]]}, "notes_on_the_results": {"known_limit": "Where our DFT code holds a lanthanide's 4f shell in the core, it uses pslibrary's PAW files with an added f projector. That projector was set by agreement with VASP, so a repeat in VASP isn't wholly independent. "}, "run_times": ["melt and quench of 2 cells with the learned potential PET-MAD, 64 runs (164 atoms): 1,965 to 4,419 s each on 4 vCPUs (AMD EPYC, Intel Xeon).", "r²SCAN relaxation in our DFT code, 128 runs (164 atoms): 109 to 863 s each on 16 vCPUs (AMD EPYC, Intel Xeon).", "HSE06 single point in our DFT code, 4 runs (164 atoms): 542 to 845 s each on 16 vCPUs (AMD EPYC, Intel Xeon)."]}